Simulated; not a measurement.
{"formula": "LiTaO3", "space_group": "R3c", "property": "point defect", "of": {"defect": "W on Li's site"}, "method": {"name": "HSE06 supercell at one k-point, with the atoms relaxed from where r²SCAN left them after a search in PBEsol, and corrected for its size, with r²SCAN's changes of energy in a larger supercell of 190 atoms", "program": "VASP 6.6.1, with our DFT code for the band gap and the permittivities, and pydefect 0.10.1 for the correction", "known_error": "Twelve levels of V to Ni in five semiconductors, none an oxide or halide, lay 0.2 eV too near the valence band on average and up to 0.75; those tests had no larger supercell, no relaxation in the hybrid and no 4d or 5d guest. This method failed a later check on impurities of many sorts, though it would have passed without the cases in Ge. It missed 11 of 52 measured levels, and we allowed at most a fifth. With each missed one put at a band edge, it was off by 17% of the gap on average, and a guess of mid-gap by 24%. That leaves out 54 more, which it hadn't settled or hadn't been run for. Of the 33 in hosts other than Ge it missed 2, and was off by 9%, against that guess's 24%."}, "notes": ["Charges from +5 to −1 were calculated, in a supercell of 80 atoms whose images lie 10.3 Å apart. There, at one mean-value k-point, away from Γ, VASP relaxed 40 defect structures with PBEsol, and then, with r²SCAN, the best at each charge that the defect held. A relaxation stops, often at its first step in the second functional, once it is predicted to gain under 4 meV more in the first or 8 meV in the second, and that gain is counted. One that runs out of steps may have up to 50 meV left. The size correction (after Kumagai and Oba) uses a static permittivity of 33 to 39 by axis.", "Each charge's spin was chosen at a k-point that splits degenerate levels, and in PBEsol unless another came close there, so a higher one may be the true one. Only the nearest neighbours are listed, so longer bonds may be left out.", "In such a compound of Ta, HSE06's gap may be too wide as well as too narrow, and the levels' depths err with it.", "Spin–orbit coupling is left out, though it is strong in the 5d shell of W, so any level or spin that involves that shell is less sure.", "The remaining notes are on the crystal's structure and ground state.", "In a wide-gap oxide of Ti, V, Nb, Ta, Mo or W, the gap in r²SCAN is typically 0 to 15% below the measured edge of absorption, by our tests.", "With spin–orbit coupling a gap in r²SCAN is usually too narrow, so it needn't be nearer the real one than the gap without."], "caution": "Some of these results are doubtful; see the notes after them.", "structure": {"cell": {"a": 5.136, "c": 13.8}, "sites": [["Li", "6a", 0, 0, 0], ["Ta", "6a", 0, 0, 0.2168], ["O", "18b", 0.0471, 0.3437, 0.2856]], "relaxed_in": "r²SCAN", "starting_structure": "a measured one from the Crystallography Open Database"}, "values": {"host_band_gap_eV": 5.41, "stable_charges": null, "transition_levels": [{"charges": "+5/+4", "above_valence_band_eV": 3.01, "below_conduction_band_eV": 2.4}, {"charges": "+4/+3", "above_valence_band_eV": 3.34, "below_conduction_band_eV": 2.06}, {"charges": "+3/+2", "above_valence_band_eV": 3.71, "below_conduction_band_eV": 1.69}, {"charges": "+2/0", "above_valence_band_eV": null, "below_conduction_band_eV": null}, {"charges": "0/-1", "above_valence_band_eV": 4.41, "below_conduction_band_eV": 0.99}], "capture_of_a_carrier": {"charge_before": 4, "captures": "hole", "zero_phonon_line_eV": 3.01, "relaxation_energy_eV": 1.24, "mean_phonon_energy_meV": 76, "huang_rhys_factor": 16.2, "classical_barrier_to_nonradiative_capture_eV": 0.63, "emission_peak_if_radiative_eV": 1.77, "emission_width_at_300_K_eV": 0.76}}, "ground_state": {"method": "r²SCAN", "program": "our DFT code", "energy_above_hull_meV_per_atom": 0, "magnetic_order": "none"}, "notes_on_the_results": {"notes": ["VASP then relaxed the perfect cell and seven of the defect's structures in HSE06, on the same lattice. The perfect cell's atoms moved by up to 0.02 Å, which gained 0.08 eV, and the defect's structures were given the same moves beforehand. The valence-band top is the perfect cell's highest level, moved by r²SCAN's step from its k-point to the true top. The gap of 5.41 eV is HSE06's by our DFT code on r²SCAN's structure, plus the 0.02 eV by which relaxing widened it at the cell's k-point. These values leave out spin–orbit coupling, which narrows the ground state's gap by 0.13 eV.", "The study in r²SCAN has these doubts. The closed shell at a charge of +1 came out unstable beside a stable open one, from whose structure it wasn't started. So a lower form or spin of it may have been missed, and its energy and levels aren't settled. The hybrid started only from its structures, so a level beside a charge of +1 isn't settled here either.", "With r²SCAN, VASP also relaxed the states that are stable or nearly so in a larger supercell, of 190 atoms whose images lie 13.7 Å apart, and corrected them likewise. That changed their energies by +0.11 eV at +5, +0.06 eV at +4, +0.01 eV at +3, 0.00 eV at +2, +0.04 eV at +1, +0.02 eV at 0 and +0.02 eV at −1. HSE06 wasn't run in that cell, and its energies at those charges are given the same changes.", "As the Fermi level rises through the gap, the defect's charge seems to go from +5 to +4, then +3, then +2, then 0, then −1. (+5/+4) lies 3.01 eV above the valence-band top and 2.40 eV below the conduction-band bottom. (+4/+3) lies 3.34 eV above the valence-band top and 2.06 eV below the conduction-band bottom. (+3/+2) lies 3.71 eV above the valence-band top and 1.69 eV below the conduction-band bottom. (+2/0) isn't settled, and came out 4.36 eV above the valence-band top and 1.05 eV below the conduction-band bottom. It takes more than one electron at once (negative U), and there the charge +1 lies 0.22 eV higher. (0/−1) lies 4.41 eV above the valence-band top and 0.99 eV below the conduction-band bottom.", "Counting from the valence-band top, the study from r²SCAN's energies, in HSE06's gap of 5.39 eV on r²SCAN's structure, has (+5/+4) at 3.17 eV; (+4/+3) at 3.46 eV; (+3/+2) at 3.73 eV; (+2/0) at 4.27 eV; (0/−1) at 4.36 eV. Not all of that study's levels are settled.", "At a charge of +3, with two unpaired electrons and 88% of the atoms' spin on one W, it has 6 O at 1.96 to 2.09 Å, where Li had 6 O at 2.05 to 2.28 Å. At a charge of +2, with three unpaired electrons and 85% of the atoms' spin on one W, it has 6 O at 2.09 Å, where Li had 6 O at 2.05 to 2.28 Å. At a charge of +4, with one unpaired electron and 83% of the atoms' spin on one W, it has 6 O at 1.85 to 2.08 Å, where Li had 6 O at 2.05 to 2.28 Å. At a charge of +5, it has 6 O at 1.84 to 2.02 Å, where Li had 6 O at 2.05 to 2.28 Å. At a charge of 0, with one unpaired electron and 78% of the atoms' spin on one W, it has 6 O at 2.10 to 2.16 Å, where Li had 6 O at 2.05 to 2.28 Å, and lies 0.5 Å off the site.", "The defect's own relaxation in HSE06 gained 0.04 eV at +5, 0.04 eV at +4, 0.03 eV at +3, 0.02 eV at +2, 0.02 eV at +1, 0.02 eV at 0 and 0.03 eV at −1.", "At a charge of +4 the defect can capture a hole from the valence-band top, which frees 3.01 eV. The atoms then move, by 2.4 amu^½ Å in mass-weighted distance, and give 1.24 eV to phonons, so the emission peaks at 1.77 eV. Of that relaxation, 0.48 eV is the correction for the cell's size, mostly for the ions' polarisation beyond it. The motion and its forces are only those within the cell. By the forces that set off that motion, the phonons' mean energy is 76 meV, and so the Huang–Rhys factor is 16. That makes the band 0.72 eV wide at half its height in the cold, and 0.76 eV at 300 K. The two states' parabolas cross 0.63 eV up, which is the classical barrier to capture without light. Any error in HSE06's gap passes into these energies. Stiff modes rule the phonons' mean energy, so the Huang–Rhys factor is a lower bound. This isn't the light of a transition within W's own d or f shells, which wasn't calculated. In our one test, HSE06 put the emission of C in GaN 0.6 eV too low.", "Where W has a partly filled d or f shell, its levels are less sure, since its starting structures and spins come from semilocal functionals, and a hybrid too can misplace such a shell. At a charge of +5 the correction for the cell's size is 1.8 eV. It takes the charge as a point, and hasn't been tested here at so high a charge, so what rests on that state is less sure than usual.", "This defect has no settled list of stable charges in r²SCAN, HSE06 or DD-RSH-CAM, so the functionals aren't compared on those, or on whether it has donor or acceptor levels. Of the levels that can be compared, (+4/+3) differs most: r²SCAN, HSE06 and DD-RSH-CAM put it 64%, 62% and 57% of the way up their gaps, and differ by 7% of the gap. Levels that aren't settled in r²SCAN, HSE06 or DD-RSH-CAM are left out of this comparison, and the functionals may differ more on those. These results aren't independent: each hybrid starts from r²SCAN's structures and spins and tries no other charge, and r²SCAN takes HSE06's band edges.", "The remaining notes are on the crystal's structure and ground state.", "Learned potentials relaxed some other structures of this formula and put them higher, and DFT didn't calculate them, so one may still be lower."]}, "run_times": {"this_property": ["Our DFT code, r²SCAN single point (10 atoms, 108 k-points): 4 s on 4 vCPUs (Intel Xeon 6975P-C).", "Our DFT code, HSE06 single point with band energies (10 atoms, 4×4×4 k-mesh, bands at 3 k-points): 14 s on 16 vCPUs (Intel Xeon).", "Our DFT code, r²SCAN single point with band energies (10 atoms, 6×6×6 k-mesh, bands at 4 k-points): 6 s on 4 vCPUs (AMD EPYC 9R45).", "Our DFT code, r²SCAN DFPT Γ-point phonons, permittivity and Born charges with their ground state (10 atoms, 108 k-points, further k-points of its own for the field's response): 42 s on 4 vCPUs (Intel Xeon Platinum 8259CL).", "pydefect, finite-size charge corrections, 59 runs: 2 to 4 s each on 4 vCPUs (AMD EPYC), summing to 2.2 min.", "Its runs, timed or not, include those on the perfect crystal, and the semilocal search for the defect's structures."]}}